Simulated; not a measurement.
{"formula": "K3ZnMn2F9", "space_group": "P-3m1", "property": "orbital make-up of the electronic states", "method": {"name": "r²SCAN+U (U = 1.7 eV on Mn), with Löwdin's projections of the states", "program": "our DFT code", "known_error": "In our tests on eleven compounds of Cr to Ni, VASP's U, which acts on other orbitals than our DFT code's, gave the d states 1 to 9 points more of the valence edge, in one made the lowest empty state another band's, and moved the d states' centre up by up to 0.4 eV and the anion's p down by up to 0.6 in the five where those were compared, while another choice of orbitals often changes a share by 10 to 60% of itself."}, "notes": ["Our DFT code projects the states on free atoms' orbitals, made orthogonal by Löwdin's method, and our own script averages over energy, so counts and shares are approximate.", "A shell's centre is the mean energy of the middle 80% of its filled states, over all its element's atoms, and its marks are the means around their 10% and 90% points. Its count includes its share of the bonds, so a formally empty shell has one too.", "What a shell has below the lowest energy that is counted, as in the 2s bands of N, O and F, is left out, so its count can be short.", "In our tests against measurement (in arXiv:1505.05245 and arXiv:2007.11150), r²SCAN put the d states of Zn and Cd 1.6 to 3.2 eV too high.", "Energies are from the valence-band top, and states are counted down to −12 eV, or −17 for K 3p and Zn 3d. A shell may have gaps between its marks, so its centre is a mean and needn't be a level. Weight in a distant band can pull a mark far out, and the centre too.", "The U lowers the filled states of the shell that it acts on and raises the empty ones, so these figures depend on its size.", "The shares of the highest filled and the lowest empty state are means over any states that are degenerate with them. Those within 0.3 eV can differ, since a flatter band nearby can outweigh that state.", "The remaining notes are on the crystal's structure and ground state.", "In our tests on five chlorides and bromides, the gap in r²SCAN with a U was up to 1.5 eV too narrow. We have tested no fluoride, whose gap may be several eV too narrow.", "r²SCAN+U can choose the wrong magnetic order, or give one to a crystal that really has none."], "caution": "Some of these results are doubtful; see the notes after them.", "values": {"filled_shells": {"K 3p": {"electrons_per_atom": 6.0, "centre_eV": -12.54, "lower_mark_eV": -12.6, "upper_mark_eV": -12.5}, "Zn 3d": {"electrons_per_atom": 10.0, "centre_eV": -4.56, "lower_mark_eV": -6.3, "upper_mark_eV": -2.6}, "Mn 3d": {"electrons_per_atom": 5.1, "centre_eV": -1.68, "lower_mark_eV": -5.1, "upper_mark_eV": -0.1}, "F 2p": {"electrons_per_atom": 5.8, "centre_eV": -4.22, "lower_mark_eV": -5.8, "upper_mark_eV": -2.9}}, "shares_within_0.3_eV_of_the_valence_band_top_percent": {"Mn 3d": 70, "F 2p": 25, "Zn 3d": 1, "the rest": 3}, "shares_within_0.3_eV_of_the_conduction_band_bottom_percent": {"F 2p": 2, "the rest": 98}, "shares_of_the_highest_filled_state_percent": {"Mn 3d": 68, "F 2p": 28, "Zn 3d": 2, "the rest": 2}, "shares_of_the_lowest_empty_state_percent": {"F 2p": 1, "the rest": 99}}, "structure": {"cell": {"a": 5.86, "c": 7.18}, "sites": [["K", "1a", 0, 0, 0], ["K", "2d", "1/3", "2/3", 0.3339], ["Zn", "1b", 0, 0, 0.5], ["Mn", "2d", "1/3", "2/3", 0.8284], ["F", "3e", 0.5, 0, 0], ["F", "6i", 0.1632, 0.8368, 0.662]], "relaxed_in": "r²SCAN+U (U = 1.7 eV on Mn)", "starting_structure": "a calculated one from the Alexandria database"}, "ground_state": {"method": "r²SCAN+U", "program": "our DFT code", "energy_above_hull_meV_per_atom": 2, "magnetic_order": "antiferromagnetic"}, "notes_on_the_results": {"notes": ["The highest energy at which K 3p holds most of the states is −12.45 eV, and the next band begins 5.50 eV above that.", "The rest of the states lies in shells that aren't named, such as most elements' outer s, or in no orbital, as between the atoms. At the conduction-band bottom it is so large that the named shells are a poor description. Most metals' empty p shells aren't projected on, so their neighbours' counts and shares take in part of that weight."]}, "run_times": {"this_property": ["Our DFT code, r²SCAN+U single point with density of states (15 atoms, 100 k-points, 968-point k-mesh for the density of states, spin-polarised): 68 s on 16 vCPUs (Intel Xeon)."]}}